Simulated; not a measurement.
{"series": "the core lines of Al₀.₂₅Ga₀.₇₅As on GaAs(001) and of stacks of the same bonding, by the barrier's share of Al", "what_changes": "the barrier's share of Al", "about": "These values are gathered from the members' own records, and the series may have further members that aren't given here. A pair of members is compared in the methods that have both. The methods disagree on it if two put it in opposite orders, each by more than any stated margin, and it's otherwise too close to tell if one is within that margin. Signs are counted likewise. A percentage is null where the mean size is within the margin. Agreement between methods doesn't show that they're right.", "quantities": [{"quantity": "the mean Al 2p binding energy from the valence edge of the first layer, in eV, in layer 2", "methods_and_checks": ["XPS binding energies by ΔSCF in VASP 6.6.1, with plane waves to 420 eV and PAW potentials, in the screened hybrid HSE06, the meta-GGA r²SCAN and the GGA PBEsol, each self-consistent. A binding energy is the total energy with one core electron taken from one atom, less the ground state's, with the atoms held. The valence electrons relax about the hole. The hole is spherical and has no spin, and the other core electrons are frozen, so there are no multiplets, spin–orbit splittings, satellites or widths. The structures were relaxed beforehand in our DFT code's HSE06. The runs have the one k-point (¼, ¼, ¼). The electron leaves the cell, and the hole's periodic images are removed by this study's own solution of Komsa and Pasquarello's model, with the layers' calculated optical permittivities. That leaves a lone hole at its nearest interface, with the thick layer on each side going on for ever, and with any layer of under 8.5 Å between them as it is. No layer has free carriers. Each binding energy is calculated as a difference from the same line in a gas, and put on an absolute scale by the measured Al 2p at 79.33 eV in Al(C₅H₇O₂)₃ (as given in Schaaf, Lawrence Berkeley Laboratory preprint LBL-4176, 1975, on an old scale that is probably about 0.2 eV low). A shift uses no measured value. The valence edge of GaAs is its bulk's, at the layer's middle in the clean stack, in each functional's own bands, and a crystal's includes spin–orbit coupling. Its distance from this cell's last filled level is our DFT code's, with r²SCAN's for PBEsol. A measurement from the Fermi level is higher by that level's height over the edge. Against measurements, this study's HSE06 values (r²SCAN's at metals) were off on average by 0.32 eV (28.4%) in 55 shifts of atoms at interfaces or defects (with the right sign in 50 of the 51 of 0.3 eV or more), 0.33 eV (12.1%) in 16 shifts between layers (with the right sign in 16 of the 16 of 0.3 eV or more) and 0.42 eV (42% of a typical shift of 1 eV) in 38 lines counted from another element's or from a metal's Fermi level. Our marks are 25% with nine right signs in ten for each of the first two groups, and 0.5 eV for the third. By those, the first misses. Without GeO₂'s values, whose miss led us to change Ge's PAW file, the first group was 0.29 eV (26.6%) off, and the first misses. 49 more measured values have no calculated one. A measured peak's assignment to a bonding is itself often inferred, and some were measured on another shell, as Ga's and Ge's 3d. As a test of the frozen core, HSE06's shifts between gas molecules were set against all-electron ΔSCF in PySCF: Al 2p was, on average over 2 shifts, 0.15 eV (12%) off. Each value is a layer's mean, in one small model, and atoms of one bonding differ by a few tenths of an eV in a glass. The core is frozen but for the hole."], "members": [{"member": "25% (Al₀.₂₅Ga₀.₇₅As, in a stack of Al₀.₂₅Ga₀.₇₅As on GaAs(001))", "HSE06": 73.13, "r²SCAN": 73.29, "PBEsol": 73.61}, {"member": "100% (AlAs, in a stack of AlAs on GaAs(001))", "note": "In our DFT code's HSE06 its barrier for holes from GaAs into AlAs, as a mean over its interfaces, is 0.01 eV (3%) over the median of 4 laboratories' measurements.", "HSE06": 73.32, "r²SCAN": 73.5, "PBEsol": 73.8}], "agreement": {"margin": 0.1, "all methods": {"on_each_member's_sign": {"agree": 2, "disagree": 0}, "on_each_pair's_order": {"agree": 1, "disagree": 0}}, "r²SCAN against HSE06": {"on_each_member's_sign": {"agree": 2, "disagree": 0}, "on_each_pair's_order": {"agree": 1, "disagree": 0}, "mean_difference": 0.17, "mean_absolute_difference_as_percent_of_the_mean_size": 0.2, "mean_absolute_difference_in_changes_between_members_as_percent_of_their_mean_size": 10.5}, "PBEsol against HSE06": {"on_each_member's_sign": {"agree": 2, "disagree": 0}, "on_each_pair's_order": {"agree": 1, "disagree": 0}, "mean_difference": 0.48, "mean_absolute_difference_as_percent_of_the_mean_size": 0.7, "mean_absolute_difference_in_changes_between_members_as_percent_of_their_mean_size": 0.0}}}, {"quantity": "the mean As 3d binding energy from the valence edge of the first layer, less that of gaseous AsH₃ from the vacuum, in eV, in layer 2", "methods_and_checks": ["XPS binding energies by ΔSCF in VASP 6.6.1, with plane waves to 420 eV and PAW potentials, in the screened hybrid HSE06, the meta-GGA r²SCAN and the GGA PBEsol, each self-consistent. A binding energy is the total energy with one core electron taken from one atom, less the ground state's, with the atoms held. The valence electrons relax about the hole. The hole is spherical and has no spin, and the other core electrons are frozen, so there are no multiplets, spin–orbit splittings, satellites or widths. The structures were relaxed beforehand in our DFT code's HSE06. The runs have the one k-point (¼, ¼, ¼). The electron leaves the cell, and the hole's periodic images are removed by this study's own solution of Komsa and Pasquarello's model, with the layers' calculated optical permittivities. That leaves a lone hole at its nearest interface, with the thick layer on each side going on for ever, and with any layer of under 8.5 Å between them as it is. No layer has free carriers. Each binding energy is calculated as a difference from the same line in a gas. A shift uses no measured value. The valence edge of GaAs is its bulk's, at the layer's middle in the clean stack, in each functional's own bands, and a crystal's includes spin–orbit coupling. Its distance from this cell's last filled level is our DFT code's, with r²SCAN's for PBEsol. A measurement from the Fermi level is higher by that level's height over the edge. Against measurements, this study's HSE06 values (r²SCAN's at metals) were off on average by 0.32 eV (28.4%) in 55 shifts of atoms at interfaces or defects (with the right sign in 50 of the 51 of 0.3 eV or more), 0.33 eV (12.1%) in 16 shifts between layers (with the right sign in 16 of the 16 of 0.3 eV or more) and 0.42 eV (42% of a typical shift of 1 eV) in 38 lines counted from another element's or from a metal's Fermi level. Our marks are 25% with nine right signs in ten for each of the first two groups, and 0.5 eV for the third. By those, the first misses. Without GeO₂'s values, whose miss led us to change Ge's PAW file, the first group was 0.29 eV (26.6%) off, and the first misses. 49 more measured values have no calculated one. A measured peak's assignment to a bonding is itself often inferred, and some were measured on another shell, as Ga's and Ge's 3d. Of the shifts in the first two groups, As's 2 were 0.53 eV (54%) off. As a test of the frozen core, HSE06's shifts between gas molecules were set against all-electron ΔSCF in PySCF: As 3d was, in one shift, 0.16 eV (4%) too large. Each value is a layer's mean, in one small model, and atoms of one bonding differ by a few tenths of an eV in a glass. The core is frozen but for the hole."], "members": [{"member": "25% (Al₀.₂₅Ga₀.₇₅As, in a stack of Al₀.₂₅Ga₀.₇₅As on GaAs(001))", "HSE06": -8.44, "r²SCAN": -8.31, "PBEsol": -7.98}, {"member": "100% (AlAs, in a stack of AlAs on GaAs(001))", "note": "In our DFT code's HSE06 its barrier for holes from GaAs into AlAs, as a mean over its interfaces, is 0.01 eV (3%) over the median of 4 laboratories' measurements.", "HSE06": -8.48, "r²SCAN": -8.35, "PBEsol": -8.02}], "agreement": {"margin": 0.1, "all methods": {"on_each_member's_sign": {"agree": 2, "disagree": 0}, "on_each_pair's_order": {"agree": 0, "disagree": 0, "too_close_to_tell": 1}}, "r²SCAN against HSE06": {"on_each_member's_sign": {"agree": 2, "disagree": 0}, "on_each_pair's_order": {"agree": 0, "disagree": 0, "too_close_to_tell": 1}, "mean_difference": 0.13, "mean_absolute_difference_as_percent_of_the_mean_size": 1.5, "mean_absolute_difference_in_changes_between_members_as_percent_of_their_mean_size": null}, "PBEsol against HSE06": {"on_each_member's_sign": {"agree": 2, "disagree": 0}, "on_each_pair's_order": {"agree": 0, "disagree": 0, "too_close_to_tell": 1}, "mean_difference": 0.46, "mean_absolute_difference_as_percent_of_the_mean_size": 5.4, "mean_absolute_difference_in_changes_between_members_as_percent_of_their_mean_size": null}}}, {"quantity": "the mean As 3d binding energy from the valence edge of the first layer, less that of gaseous AsH₃ from the vacuum, in eV, in layer 1", "methods_and_checks": ["XPS binding energies by ΔSCF in VASP 6.6.1, with plane waves to 420 eV and PAW potentials, in the screened hybrid HSE06, the meta-GGA r²SCAN and the GGA PBEsol, each self-consistent. A binding energy is the total energy with one core electron taken from one atom, less the ground state's, with the atoms held. The valence electrons relax about the hole. The hole is spherical and has no spin, and the other core electrons are frozen, so there are no multiplets, spin–orbit splittings, satellites or widths. The structures were relaxed beforehand in our DFT code's HSE06. The runs have the one k-point (¼, ¼, ¼). The electron leaves the cell, and the hole's periodic images are removed by this study's own solution of Komsa and Pasquarello's model, with the layers' calculated optical permittivities. That leaves a lone hole at its nearest interface, with the thick layer on each side going on for ever, and with any layer of under 8.5 Å between them as it is. No layer has free carriers. Each binding energy is calculated as a difference from the same line in a gas. A shift uses no measured value. The valence edge of GaAs is its bulk's, at the layer's middle in the clean stack, in each functional's own bands, and a crystal's includes spin–orbit coupling. Its distance from this cell's last filled level is our DFT code's, with r²SCAN's for PBEsol. A measurement from the Fermi level is higher by that level's height over the edge. Against measurements, this study's HSE06 values (r²SCAN's at metals) were off on average by 0.32 eV (28.4%) in 55 shifts of atoms at interfaces or defects (with the right sign in 50 of the 51 of 0.3 eV or more), 0.33 eV (12.1%) in 16 shifts between layers (with the right sign in 16 of the 16 of 0.3 eV or more) and 0.42 eV (42% of a typical shift of 1 eV) in 38 lines counted from another element's or from a metal's Fermi level. Our marks are 25% with nine right signs in ten for each of the first two groups, and 0.5 eV for the third. By those, the first misses. Without GeO₂'s values, whose miss led us to change Ge's PAW file, the first group was 0.29 eV (26.6%) off, and the first misses. 49 more measured values have no calculated one. A measured peak's assignment to a bonding is itself often inferred, and some were measured on another shell, as Ga's and Ge's 3d. Of the shifts in the first two groups, As's 2 were 0.53 eV (54%) off. As a test of the frozen core, HSE06's shifts between gas molecules were set against all-electron ΔSCF in PySCF: As 3d was, in one shift, 0.16 eV (4%) too large. Each value is a layer's mean, in one small model, and atoms of one bonding differ by a few tenths of an eV in a glass. The core is frozen but for the hole."], "members": [{"member": "25% (GaAs, in a stack of Al₀.₂₅Ga₀.₇₅As on GaAs(001))", "HSE06": -8.4, "r²SCAN": -8.27, "PBEsol": -7.94}, {"member": "100% (GaAs, in a stack of AlAs on GaAs(001))", "note": "In our DFT code's HSE06 its barrier for holes from GaAs into AlAs, as a mean over its interfaces, is 0.01 eV (3%) over the median of 4 laboratories' measurements.", "HSE06": -8.39, "r²SCAN": -8.27, "PBEsol": -7.93}], "agreement": {"margin": 0.1, "all methods": {"on_each_member's_sign": {"agree": 2, "disagree": 0}, "on_each_pair's_order": {"agree": 0, "disagree": 0, "too_close_to_tell": 1}}, "r²SCAN against HSE06": {"on_each_member's_sign": {"agree": 2, "disagree": 0}, "on_each_pair's_order": {"agree": 0, "disagree": 0, "too_close_to_tell": 1}, "mean_difference": 0.125, "mean_absolute_difference_as_percent_of_the_mean_size": 1.5, "mean_absolute_difference_in_changes_between_members_as_percent_of_their_mean_size": null}, "PBEsol against HSE06": {"on_each_member's_sign": {"agree": 2, "disagree": 0}, "on_each_pair's_order": {"agree": 0, "disagree": 0, "too_close_to_tell": 1}, "mean_difference": 0.46, "mean_absolute_difference_as_percent_of_the_mean_size": 5.5, "mean_absolute_difference_in_changes_between_members_as_percent_of_their_mean_size": null}}}, {"quantity": "the mean Ga 2p binding energy from the valence edge of the first layer, less that of gaseous GaCl₃ from the vacuum, in eV, in layer 1", "methods_and_checks": ["XPS binding energies by ΔSCF in VASP 6.6.1, with plane waves to 420 eV and PAW potentials, in the screened hybrid HSE06, the meta-GGA r²SCAN and the GGA PBEsol, each self-consistent. A binding energy is the total energy with one core electron taken from one atom, less the ground state's, with the atoms held. The valence electrons relax about the hole. The hole is spherical and has no spin, and the other core electrons are frozen, so there are no multiplets, spin–orbit splittings, satellites or widths. The structures were relaxed beforehand in our DFT code's HSE06. The runs have the one k-point (¼, ¼, ¼). The electron leaves the cell, and the hole's periodic images are removed by this study's own solution of Komsa and Pasquarello's model, with the layers' calculated optical permittivities. That leaves a lone hole at its nearest interface, with the thick layer on each side going on for ever, and with any layer of under 8.5 Å between them as it is. No layer has free carriers. Each binding energy is calculated as a difference from the same line in a gas. A shift uses no measured value. The valence edge of GaAs is its bulk's, at the layer's middle in the clean stack, in each functional's own bands, and a crystal's includes spin–orbit coupling. Its distance from this cell's last filled level is our DFT code's, with r²SCAN's for PBEsol. A measurement from the Fermi level is higher by that level's height over the edge. Against measurements, this study's HSE06 values (r²SCAN's at metals) were off on average by 0.32 eV (28.4%) in 55 shifts of atoms at interfaces or defects (with the right sign in 50 of the 51 of 0.3 eV or more), 0.33 eV (12.1%) in 16 shifts between layers (with the right sign in 16 of the 16 of 0.3 eV or more) and 0.42 eV (42% of a typical shift of 1 eV) in 38 lines counted from another element's or from a metal's Fermi level. Our marks are 25% with nine right signs in ten for each of the first two groups, and 0.5 eV for the third. By those, the first misses. Without GeO₂'s values, whose miss led us to change Ge's PAW file, the first group was 0.29 eV (26.6%) off, and the first misses. 49 more measured values have no calculated one. A measured peak's assignment to a bonding is itself often inferred, and some were measured on another shell, as Ga's and Ge's 3d. Of the shifts in the first two groups, Ga's 6 were 0.39 eV (55%) off, too small. As a test of the frozen core, HSE06's shifts between gas molecules were set against all-electron ΔSCF in PySCF: Ga 2p was, on average over 2 shifts, 0.08 eV (5%) too large. Each value is a layer's mean, in one small model, and atoms of one bonding differ by a few tenths of an eV in a glass. The core is frozen but for the hole."], "members": [{"member": "25% (GaAs, in a stack of Al₀.₂₅Ga₀.₇₅As on GaAs(001))", "HSE06": -9.68, "r²SCAN": -9.43, "PBEsol": -9.14}, {"member": "100% (GaAs, in a stack of AlAs on GaAs(001))", "note": "In our DFT code's HSE06 its barrier for holes from GaAs into AlAs, as a mean over its interfaces, is 0.01 eV (3%) over the median of 4 laboratories' measurements.", "HSE06": -9.66, "r²SCAN": -9.43, "PBEsol": -9.13}], "agreement": {"margin": 0.1, "all methods": {"on_each_member's_sign": {"agree": 2, "disagree": 0}, "on_each_pair's_order": {"agree": 0, "disagree": 0, "too_close_to_tell": 1}}, "r²SCAN against HSE06": {"on_each_member's_sign": {"agree": 2, "disagree": 0}, "on_each_pair's_order": {"agree": 0, "disagree": 0, "too_close_to_tell": 1}, "mean_difference": 0.24, "mean_absolute_difference_as_percent_of_the_mean_size": 2.5, "mean_absolute_difference_in_changes_between_members_as_percent_of_their_mean_size": null}, "PBEsol against HSE06": {"on_each_member's_sign": {"agree": 2, "disagree": 0}, "on_each_pair's_order": {"agree": 0, "disagree": 0, "too_close_to_tell": 1}, "mean_difference": 0.535, "mean_absolute_difference_as_percent_of_the_mean_size": 5.5, "mean_absolute_difference_in_changes_between_members_as_percent_of_their_mean_size": null}}}]}